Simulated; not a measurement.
{"material": "amorphous SiO₂/largely crystalline HfO₂ with an oxide layer of 75% Be and 25% Th", "family": "dipole layers between amorphous silica and largely crystalline hafnia", "design": {"dopant": "Be", "codopant": "Th", "share": 25}, "added_cations_1e14_per_cm2": {"Be": 5.44, "Th": 1.81}, "method": "Learned potentials made this structure. NEP89 quenched the two films, and PET-MAD relaxed them, and then, with every mass set to 25 u, melted the middle of the stack at 5000 K, held it at 3200 K for 4.5 ps, cooled it to 1400 K in 9 ps and then to 100 K, and relaxed it. r²SCAN at 500 eV (PAW, Γ point, dipole correction) then relaxed it for up to 12 steps, towards 0.12 eV/Å. Atoms tagged 0 stayed where the potentials put them, and those tagged 2 moved as one body. The undoped stacks' and crystalline oxides' values were calculated beforehand in the DFT code, with the same PAW files. A threshold shift is the vacuum step of a blank, which is the same stack with a layer of HfO₂, less this stack's.", "check_against_measurements": "This method missed its check: for six elements, differences between mean shifts were 0.32 V off, where 0.25 was allowed and predicting no change gives 0.44. That supports a large change's direction, and not its size. The other quantities are unchecked. No measured shift was compared for Be. No measured shift was compared for Th.", "limits": "There is no silicon channel, gate metal or fixed charge, and the layer was put at the interface by hand. The potentials have no explicit long-range electrostatics. PET-MAD's energies favour large dipoles more than r²SCAN's do, so it probably exaggerates differences between layers. The slab's free faces can set its gap. The melt's height is fixed by an assumed volume for each oxide, which the added thickness mostly repeats.", "note": "This is one small glass. Its step scatters from glass to glass by 0.6 to 1.2 V, depending on the layer, so only the mean of many is a prediction. A state's shares are as the DFT code divides it among the atoms, and another division would give other shares.", "zero_of_the_shifts": "The blank only adds HfO₂ to HfO₂, which should shift nothing, yet its vacuum step lies 0.26 ± 0.05 V from that of the stack with no layer, for an unknown cause. So the zero of these shifts is unsure by about that much, and those from the blank were mostly more negative than the measured ones. This layer's mean shift is negative from the blank and positive from the stack with no layer, so the calculation doesn't show which way it moves a threshold.", "threshold_shift_of_all_cells_V": {"mean": -0.109, "standard_error": 0.065, "cells": 127, "mean_from_the_stack_with_no_layer": 0.157}, "r2SCAN": {"vacuum_step_hafnia_less_silica_eV": -0.764, "slab_gap_eV": 4.041, "highest_filled_state_shares": {"O": 0.96, "Si": 0.0, "Hf": 0.04, "Th": 0.0, "Be": 0.0}, "lowest_empty_state_shares": {"O": 0.48, "Si": 0.02, "Hf": 0.26, "Th": 0.23, "Be": 0.01}, "threshold_shift_V": -1.141, "largest_force_left_eV_per_angstrom": 0.064, "dopants": {"Be": {"effective_coordination_number": 3.32, "oxygen_bond_angstrom": 1.598, "share_of_its_oxygens_on_Si": 0.28, "share_of_its_oxygens_on_Hf": 0.67}, "Th": {"effective_coordination_number": 5.25, "oxygen_bond_angstrom": 2.335, "share_of_its_oxygens_on_Si": 0.42, "share_of_its_oxygens_on_Hf": 0.67}}, "Si_O_Si_bridges": 43, "oxygens_on_one_Si": 10, "O_O_bonds": 0}, "structure_from_the_learned_potentials": {"cell_angstrom": [10.5, 10.5, 28.0], "elements": "O O O O O Si O Si O O O O Si O Si O Si O Si O O O O Si O Si Si Si O Si O O O Si O Si Si O Si Si O O Si O O Si O Si O O O O O O O Si Si O O O O Si O O O O O O Si O O Si O Hf O O O O Hf Hf O O Hf O O Hf O O Hf O Hf O O O O O Hf O Hf O O O O O O O Hf O O O Hf Hf Hf O O Hf O Hf Hf O O O Hf Hf Hf O O O O O O Hf Hf Hf O O Hf O O O O O O Hf Th Be O Th O O Be O Be Be O Be O O O O O Be", "tags": "000101110101011001100000000101101110000000101101110011000101111110111101122221211211221121212222121122221221211221121212221111222112111211111212111111111111111111", "positions_angstrom": [[1.98, 3.914, 7.828], [7.871, 2.614, 7.946], [5.545, 5.747, 6.45], [3.221, 9.024, 9.917], [4.013, 0.08, 5.87], [2.654, 0.923, 11.952], [4.353, 6.774, 8.865], [3.603, 3.832, 11.734], [9.98, 6.447, 5.068], [4.209, 1.65, 13.862], [4.756, 4.007, 8.217], [7.204, 3.648, 16.894], [0.583, 4.335, 8.557], [5.564, 8.567, 10.502], [4.133, 9.044, 11.273], [0.914, 9.46, 8.807], [7.845, 2.907, 6.331], [9.757, 10.376, 12.054], [2.22, 10.206, 9.337], [8.814, 4.104, 5.809], [8.344, 1.584, 5.495], [6.611, 7.559, 8.127], [1.002, 4.284, 5.414], [5.262, 9.753, 6.486], [1.362, 9.98, 6.293], [8.335, 0.04, 6.018], [10.143, 5.045, 5.908], [8.342, 6.616, 12.533], [5.351, 8.254, 5.862], [5.987, 5.156, 12.06], [7.519, 5.188, 12.593], [2.798, 0.661, 8.121], [7.122, 10.461, 11.736], [9.812, 4.896, 11.003], [2.974, 2.41, 11.475], [9.176, 7.733, 5.706], [5.084, 4.227, 6.648], [10.095, 8.07, 7.003], [2.203, 3.553, 6.24], [0.196, 9.522, 7.358], [6.27, 3.27, 6.08], [4.989, 9.603, 8.073], [2.432, 4.435, 14.479], [9.394, 0.018, 7.273], [7.406, 7.875, 12.461], [4.662, 5.232, 9.391], [2.123, 1.965, 5.935], [10.222, 5.002, 13.985], [9.524, 3.979, 14.974], [5.224, 6.09, 13.121], [6.756, 10.362, 6.357], [8.835, 9.25, 5.089], [3.782, 8.216, 12.568], [5.959, 6.412, 16.142], [10.26, 2.956, 8.73], [2.582, 0.539, 6.522], [6.294, 7.138, 6.579], [4.136, 0.117, 11.771], [7.734, 7.048, 5.898], [8.291, 9.075, 10.165], [8.671, 1.324, 10.106], [8.597, 10.436, 10.925], [6.673, 2.998, 14.605], [2.798, 4.532, 12.905], [1.768, 0.44, 10.686], [10.331, 5.324, 7.511], [3.493, 4.72, 10.39], [0.613, 4.983, 10.031], [8.793, 2.681, 9.279], [5.93, 5.453, 10.435], [3.7, 4.014, 5.831], [5.289, 8.161, 8.886], [5.271, 2.287, 19.245], [1.773, 7.399, 21.404], [5.27, 0.716, 22.932], [0.022, 1.029, 21.106], [5.27, 3.523, 22.87], [8.648, 3.942, 10.333], [8.774, 2.149, 21.399], [2.893, 1.185, 15.237], [7.875, 1.029, 17.03], [1.77, 0.716, 22.927], [3.487, 2.74, 18.318], [9.079, 10.325, 19.057], [5.274, 8.776, 22.878], [5.274, 7.4, 21.409], [7.451, 5.382, 18.793], [3.268, 9.568, 15.405], [3.524, 10.064, 22.504], [1.754, 6.909, 19.271], [0.024, 10.066, 22.502], [8.51, 0.906, 14.473], [3.522, 1.03, 21.112], [8.773, 5.964, 22.929], [5.268, 5.962, 22.932], [7.027, 8.808, 20.927], [10.368, 10.25, 13.904], [0.022, 6.282, 21.11], [7.615, 9.87, 15.916], [5.027, 7.124, 19.094], [1.771, 5.962, 22.925], [3.522, 6.283, 21.109], [1.769, 3.523, 22.865], [7.022, 6.284, 21.117], [2.256, 4.381, 18.171], [3.516, 3.552, 20.915], [0.02, 4.812, 22.494], [2.445, 1.247, 17.264], [0.022, 8.803, 20.924], [4.346, 2.532, 16.391], [0.219, 3.435, 18.801], [3.519, 4.813, 22.496], [5.271, 2.148, 21.403], [2.986, 7.294, 16.762], [4.886, 4.573, 17.947], [7.024, 10.066, 22.508], [10.216, 2.014, 17.392], [1.771, 2.148, 21.396], [6.607, 6.883, 17.982], [1.776, 8.774, 22.873], [8.771, 3.524, 22.868], [0.018, 3.554, 20.911], [1.602, 8.812, 16.324], [5.418, 4.132, 15.928], [10.456, 7.006, 18.357], [0.013, 7.369, 16.417], [7.021, 3.557, 20.917], [7.023, 1.034, 21.118], [8.774, 8.775, 22.881], [0.842, 8.522, 14.373], [0.773, 9.16, 18.202], [7.021, 4.814, 22.501], [6.861, 3.542, 18.861], [3.348, 6.128, 18.348], [8.76, 7.684, 19.228], [8.777, 0.717, 22.929], [8.374, 2.572, 15.675], [1.742, 2.229, 19.363], [7.225, 8.827, 17.632], [8.691, 2.527, 19.222], [9.008, 8.927, 14.91], [3.531, 8.806, 20.922], [10.099, 5.126, 18.116], [8.774, 7.402, 21.41], [6.144, 1.186, 13.263], [10.03, 7.698, 14.919], [5.231, 3.661, 12.116], [4.499, 7.59, 14.602], [1.98, 2.991, 14.982], [10.273, 4.377, 12.484], [10.431, 9.646, 19.433], [1.156, 5.45, 14.568], [8.087, 9.133, 18.999], [8.91, 1.186, 18.255], [9.382, 6.475, 13.885], [0.925, 1.145, 17.015], [9.298, 6.414, 11.237], [3.726, 5.103, 15.225], [1.8, 0.639, 13.306], [6.048, 9.773, 14.751], [0.808, 0.282, 15.729], [7.141, 8.762, 11.188]]}, "structure_after_r2SCAN": {"cell_angstrom": [10.5, 10.5, 28.0], "elements": "O O O O O Si O Si O O O O Si O Si O Si O Si O O O O Si O Si Si Si O Si O O O Si O Si Si O Si Si O O Si O O Si O Si O O O O O O O Si Si O O O O Si O O O O O O Si O O Si O Hf O O O O Hf Hf O O Hf O O Hf O O Hf O Hf O O O O O Hf O Hf O O O O O O O Hf O O O Hf Hf Hf O O Hf O Hf Hf O O O Hf Hf Hf O O O O O O Hf Hf Hf O O Hf O O O O O O Hf Th Be O Th O O Be O Be Be O Be O O O O O Be", "tags": "000101110101011001100000000101101110000000101101110011000101111110111101122221211211221121212222121122221221211221121212221111222112111211111212111111111111111111", "positions_angstrom": [[1.98, 3.914, 7.828], [7.871, 2.614, 7.946], [5.545, 5.747, 6.45], [3.162, 9.06, 9.896], [4.013, 0.08, 5.87], [2.583, 1.032, 11.947], [4.309, 6.811, 8.792], [3.433, 3.98, 11.677], [9.98, 6.447, 5.068], [4.015, 1.676, 13.734], [4.756, 4.007, 8.217], [6.969, 3.84, 16.812], [0.583, 4.335, 8.557], [5.494, 8.606, 10.482], [4.074, 9.147, 11.229], [0.914, 9.46, 8.807], [7.845, 2.907, 6.331], [9.665, 10.389, 11.979], [2.183, 10.252, 9.343], [8.814, 4.104, 5.809], [8.344, 1.584, 5.495], [6.611, 7.559, 8.127], [1.002, 4.284, 5.414], [5.262, 9.753, 6.486], [1.362, 9.98, 6.293], [8.335, 0.04, 6.018], [10.143, 5.045, 5.908], [8.219, 6.692, 12.459], [5.351, 8.254, 5.862], [5.834, 5.293, 12.067], [7.384, 5.271, 12.543], [2.798, 0.661, 8.121], [7.026, 10.525, 11.693], [9.745, 4.971, 10.966], [2.813, 2.544, 11.485], [9.176, 7.733, 5.706], [5.084, 4.227, 6.648], [10.095, 8.07, 7.003], [2.203, 3.553, 6.24], [0.196, 9.522, 7.358], [6.27, 3.27, 6.08], [4.989, 9.603, 8.073], [2.252, 4.614, 14.356], [9.394, 0.018, 7.273], [7.3, 7.955, 12.387], [4.6, 5.275, 9.347], [2.123, 1.965, 5.935], [10.054, 5.131, 13.952], [9.333, 4.132, 14.94], [5.102, 6.233, 13.128], [6.756, 10.362, 6.357], [8.835, 9.25, 5.089], [3.687, 8.387, 12.549], [5.726, 6.626, 16.127], [10.26, 2.956, 8.73], [2.582, 0.539, 6.522], [6.294, 7.138, 6.579], [4.078, 0.246, 11.655], [7.734, 7.048, 5.898], [8.165, 9.148, 10.084], [8.61, 1.393, 10.112], [8.494, 10.482, 10.874], [6.434, 3.145, 14.53], [2.62, 4.773, 12.782], [1.724, 0.533, 10.655], [10.331, 5.324, 7.511], [3.378, 4.789, 10.285], [0.568, 5.01, 10.023], [8.781, 2.725, 9.273], [5.819, 5.542, 10.428], [3.7, 4.014, 5.831], [5.279, 8.167, 8.87], [4.946, 2.489, 19.16], [1.43, 7.636, 21.304], [4.928, 0.954, 22.832], [-0.32, 1.267, 21.005], [4.927, 3.761, 22.77], [8.6, 4.004, 10.285], [8.431, 2.386, 21.299], [2.7, 1.343, 15.169], [7.584, 1.211, 16.917], [1.428, 0.954, 22.827], [3.182, 2.949, 18.223], [8.781, 10.546, 18.951], [4.931, 9.014, 22.778], [4.931, 7.638, 21.308], [7.135, 5.576, 18.715], [3.057, 9.762, 15.425], [3.181, 10.302, 22.403], [1.452, 7.112, 19.172], [-0.318, 10.304, 22.401], [8.306, 1.074, 14.38], [3.179, 1.268, 21.012], [8.43, 6.201, 22.829], [4.925, 6.2, 22.831], [6.684, 9.046, 20.826], [10.204, 10.365, 13.842], [-0.32, 6.52, 21.009], [7.396, 10.058, 15.764], [4.729, 7.322, 19.014], [1.428, 6.2, 22.825], [3.179, 6.521, 21.009], [1.426, 3.761, 22.764], [6.679, 6.522, 21.016], [1.948, 4.584, 18.06], [3.173, 3.79, 20.814], [-0.323, 5.05, 22.394], [2.148, 1.487, 17.171], [-0.321, 9.041, 20.823], [4.115, 2.692, 16.29], [-0.103, 3.631, 18.697], [3.176, 5.05, 22.395], [4.928, 2.386, 21.302], [2.75, 7.46, 16.686], [4.586, 4.73, 17.855], [6.681, 10.304, 22.407], [9.908, 2.22, 17.257], [1.428, 2.386, 21.296], [6.358, 7.134, 17.96], [1.433, 9.012, 22.773], [8.428, 3.762, 22.768], [-0.325, 3.792, 20.811], [1.372, 8.99, 16.302], [5.185, 4.298, 15.85], [10.143, 7.196, 18.298], [-0.219, 7.522, 16.372], [6.678, 3.795, 20.816], [6.68, 1.271, 21.018], [8.431, 9.013, 22.781], [0.664, 8.652, 14.348], [0.478, 9.362, 18.138], [6.678, 5.051, 22.4], [6.535, 3.751, 18.765], [3.053, 6.312, 18.283], [8.397, 7.896, 19.096], [8.434, 0.955, 22.829], [8.137, 2.744, 15.609], [1.419, 2.449, 19.266], [6.941, 9.075, 17.487], [8.372, 2.718, 19.115], [8.818, 9.068, 14.846], [3.188, 9.044, 20.822], [9.78, 5.332, 18.06], [8.431, 7.64, 21.309], [5.984, 1.374, 13.117], [9.845, 7.846, 14.871], [5.048, 3.808, 12.104], [4.311, 7.787, 14.608], [1.812, 3.142, 14.775], [10.144, 4.465, 12.467], [10.126, 9.872, 19.338], [0.98, 5.614, 14.519], [7.807, 9.369, 18.803], [8.59, 1.393, 18.149], [9.222, 6.597, 13.828], [0.641, 1.368, 16.895], [9.195, 6.477, 11.178], [3.525, 5.266, 15.133], [1.661, 0.712, 13.252], [5.845, 9.92, 14.595], [0.576, 0.454, 15.653], [7.037, 8.849, 11.142]]}, "run_times": ["melt and quench of 2 cells with the learned potential PET-MAD, 64 runs (162 atoms): 2,350 to 7,315 s each on 4 vCPUs (AMD EPYC, Intel Xeon).", "r²SCAN relaxation, 128 runs (162 atoms): 141 to 1,270 s each on 16 vCPUs (AMD EPYC, Intel Xeon).", "HSE06 single point, 4 runs (162 atoms): 645 to 1,052 s each on 16 vCPUs (AMD EPYC, Intel Xeon)."]}